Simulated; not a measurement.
{"formula": "Pd5Au2Ga", "space_group": "I4/mmm", "property": "Mössbauer parameters", "of": {"nucleus": "197Au"}, "method": {"name": "r²SCAN", "program": "dft", "known_error": "Those of linear gold(I) were 11 to 38% too small, and those of square-planar gold(III) up to 1.9 mm/s off, most of all where the measured one is near zero. These runs use the DFT code's usual PAW data, as the ground state did."}, "notes": ["The hyperfine field rests on the calculated magnetic order, leaves out its orbital and dipolar parts, which can be as large, and isn't given as a value. It has hardly been tested at this nucleus, and may be several times off.", "Spin–orbit coupling is left out, which can move the gradients at and beside Au. In our tests it moved some heavy elements' by next to nothing, and Bi's in Bi₂Se₃ by over half.", "The gradients are those of the magnetic state, whose order, uneven filling of the orbitals or slight distortion can give a site a gradient or an asymmetry that the structure's symmetry forbids."], "caution": "The crystal's structure or ground state is in some doubt; see the notes after the results.", "values": {"sites": {"Au": {"isomer_shift_mm_per_s": null, "quadrupole_splitting_mm_per_s": 0.18, "Vzz_1e21_V_per_m2": 1.74, "asymmetry": 0, "Vzz_axis": "along c", "contact_hyperfine_field_T": null}}}, "structure": {"cell": {"a": 4.028, "c": 15.187}, "sites": [["Pd", "2a", 0, 0, 0], ["Pd", "8g", 0, 0.5, 0.1173], ["Au", "4e", 0, 0, 0.2498], ["Ga", "2b", 0, 0, 0.5]], "relaxed_in": "r²SCAN", "starting_structure": "a calculated one from the Alexandria database"}, "ground_state": {"method": "r²SCAN", "program": "dft", "energy_above_hull_meV_per_atom": 16, "magnetic_order": "ferromagnetic", "kind_of_order_is_decided_in_this_method": false}, "notes_on_the_results": {"notes": ["The parameters are for atoms at rest. Velocities are for the γ ray of 77.3 keV. The splitting has the sign of eQVzz, for the ground level's tabulated quadrupole moment Q of +547 mb (Stone, IAEA, INDC(NDS)-0833, 2021).", "At Au the isomer shift comes out as +0.50 mm/s.", "At Au the calculation gives a contact hyperfine field of −4.2 T, counted as positive along the crystal's net spin moment.", "By Löwdin's projections in the DFT code, Au's d orbitals hold 9.72 electrons, and dxy + dx²−y² − (dxz + dyz)/2 − dz² is 0.00, with z along the axis of Vzz. These counts move charge from anions to cations, so they compare only between sites with like neighbours, and to about 0.03 electron. A positive imbalance makes Vzz more positive, but uneven p orbitals, which aren't counted, often outweigh it.", "The isomer shift is against a source in Pt, from the density at the nucleus by a straight line that is fitted to the measured shifts of 12 sites. It misses those by nearly a fifth of their range, so the shift isn't given as a value.", "The remaining notes are on the crystal's structure and ground state.", "The magnetic order is undecided, since the lowest states are too close to rank with confidence. DFT often gives a metal weak moments that the real one lacks, so this one's may not be real.", "We don't give the band gap with spin–orbit coupling, which is in doubt."]}, "run_times": {"this_property": ["r²SCAN single point with electric field gradients (8 atoms, 3,087 k-points, spin-polarised): 52 s on 16 vCPUs (Intel Xeon).", "r²SCAN single point with electric field gradients on a coarser k-mesh as a check (8 atoms, 1,728 k-points, spin-polarised): 3.3 min on 4 vCPUs (Intel Xeon).", "r²SCAN single point (8 atoms, 800 k-points, spin-polarised): 90 s on 4 vCPUs (AMD EPYC).", "Together these used 33 vCPU-minutes."]}}